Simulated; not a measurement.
{"formula": "Ca3NF3", "space_group": "Pm-3m", "property": "elastic stiffness", "method": {"name": "r²SCAN, from the stresses under strains of about 1% with the atoms relaxed, at 0 K", "program": "dft", "known_error": "In our tests of r²SCAN on semiconductors and insulators without moments, the bulk modulus was typically 6% from the measured one (167 crystals), and the shear modulus 4%, mostly too high (57)."}, "notes": ["The constants are the independent ones, in Voigt's notation.", "The first three moduli are a polycrystal's, as Hill's means of Reuss's and Voigt's bounds, and they give the sound speeds and the Debye temperature. The hydrostatic bulk modulus is a single crystal's, in the limit of zero pressure. The minimum conductivity is Cahill's estimate of what vibrations alone would carry in the same solid fully disordered, at high temperature, and isn't the crystal's.", "An elastically stable crystal can still have unstable vibrations.", "The remaining notes are on the crystal's structure and ground state.", "The gap in r²SCAN is typically 20 to 30% too narrow, by our tests."], "values": {"bulk_modulus_GPa": 81.8, "shear_modulus_GPa": 57.3, "young_modulus_GPa": 139, "poisson_ratio": 0.22, "elastically_stable": true, "elastic_constants_GPa": {"C11": 180, "C12": 32.6, "C44": 48.3}, "density_g_per_cm3": 2.91, "hydrostatic_bulk_modulus_GPa": 81.8, "bulk_modulus_bounds_GPa": [81.8, 81.8], "shear_modulus_bounds_GPa": [56.0, 58.5], "universal_anisotropy_index": 0.22, "bulk_over_shear_modulus": 1.43, "young_moduli_along_x_y_z_GPa": [170, 170, 170], "linear_compressibilities_along_x_y_z_per_TPa": [4.07, 4.07, 4.07], "longitudinal_sound_speed_km_per_s": 7.38, "transverse_sound_speed_km_per_s": 4.44, "mean_sound_speed_km_per_s": 4.91, "debye_temperature_K": 585, "minimum_lattice_thermal_conductivity_W_per_m_K": 1.4}, "structure": {"cell": {"a": 4.78}, "sites": [["Ca", "3c", 0, 0.5, 0.5], ["N", "1b", 0.5, 0.5, 0.5], ["F", "3d", 0.5, 0, 0]], "relaxed_in": "r²SCAN", "starting_structure": "a calculated one, made by putting other elements into a structure from the Materials Project or the Crystallography Open Database and relaxing it with the learned potential PET-OMat"}, "ground_state": {"method": "r²SCAN", "program": "dft", "energy_above_hull_meV_per_atom": 33, "magnetic_order": "none"}, "run_times": {"this_property": ["r²SCAN relaxation in a fixed cell for the elastic constants, 2 runs (7 atoms, 256 k-points, 1 step): 9 to 10 s each on 4 vCPUs (AMD EPYC)."]}}